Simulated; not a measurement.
{"formula": "CaV2As2", "space_group": "I4/mmm", "property": "optical response and colour of a metal", "method": {"name": "r²SCAN", "program": "dft", "known_error": "In our tests on 21 metals, its reflectance near 633 nm missed the measured one by 4 percentage points in the median, but by 19 to 28 in copper, TiN and AuAl₂, and in an earlier test by 38 in VN."}, "notes": ["The spectrum is that of independent particles, without local fields or spin–orbit coupling. The free electrons' damping isn't calculated, but taken as 0.1 eV. The transitions between bands are smeared by 0.1 eV, and their lifetimes, which would smooth peaks and dips, are left out.", "A reflectance is a flat surface's at normal incidence, and the colour is that of its mirror reflection in daylight. They and ε are means over polarisations. The film is free-standing and has that mean ε, and the sunlight is AM1.5G. The sphere is far smaller than the wavelength, and a value for a range is a mean over photon energy. The dip is the lowest clear local minimum from 390 to 750 nm, and its place is only rough.", "These are the figures of the magnetic order that is given, and can change much with that order. The plasma energy and colour can be far off if the moments are false.", "The lowest plasmon is taken as the first energy at which ε₁ rises through zero with an ε₂ under 2, or under 5 if that zero is sharp. The strongest peak of energy loss can lie far higher. Over 8 eV ε₁ often grazes zero, so the plasmon can be many eV wide, and another zero could have counted. Its energy hasn't been tested against measurement."], "caution": "The crystal's structure or ground state is in some doubt; see the notes after the results.", "structure": {"cell": {"a": 3.86, "c": 12.81}, "sites": [["Ca", "2a", 0, 0, 0], ["V", "4d", 0, 0.5, 0.25], ["As", "4e", 0, 0, 0.3747]], "relaxed_in": "r²SCAN", "starting_structure": "a calculated one from the Open Quantum Materials Database"}, "values": {"unscreened_plasma_energy_of_free_electrons_eV": 3.05, "least_unscreened_plasma_energy_over_polarisations_eV": 1.49, "polarisation_of_plasmon_and_onset": "across c", "lowest_plasmon_eV": 17.32, "interband_onset_eV": null, "reflectance_percent": {"450 nm": 42, "550 nm": 39, "633 nm": 40, "650 nm": 41}, "permittivity_at_633_nm": {"ε1": 5.5, "ε2": 13}, "dip_in_reflectance": {"wavelength_nm": 530, "reflectance_percent": 38}, "interband_ε2": {"0.5 eV": 19, "0.75 eV": 15, "1 eV": 24, "1.25 eV": 15, "1.5 eV": 13, "2 eV": 13, "3 eV": 9.9, "5 eV": 11}, "colour_CIELAB": {"L*": 69, "a*": 2, "b*": -2, "C*": 3}, "sunlight_absorbed_by_an_opaque_piece_percent": 55, "daylight_through_a_10_nm_film_percent": 35, "width_of_hyperbolic_range_eV": 0.0, "absorption_of_a_small_sphere_in_water_um2_per_um3": {"400 to 700 nm": 16, "700 to 1350 nm": 7.6}, "mean_interband_ε2_from_800_to_2500_nm": 17}, "ground_state": {"method": "r²SCAN", "program": "dft", "energy_above_hull_meV_per_atom": 73, "magnetic_order": "antiferromagnetic"}, "notes_on_the_results": {"notes": ["The free electrons' plasma energy is 3.05 eV (3.6 across c and 1.5 along c). The plasmon is given for light polarised across c, where the crystal conducts best. That polarisation's ε₁ first rises through zero at 1.04 eV, but with an ε₂ of 12 that is too damped to count as a plasmon. The lowest zero that is sharp, or has little loss, is the plasmon at 17.32 eV.", "Up to 8 eV, the mean ε₂ of the transitions between bands has local peaks of 24 at 1.0 eV and 12 at 5.0 eV. For light polarised across c, the ε₂ of the transitions between bands is already over 1 at 0.3 eV, the lowest energy that is looked at, so no onset is given. A clear window, in which it stays under 1 just above the plasmon, is looked for only where the plasmon lies under 5 eV.", "At 633 nm, by axis, ε is 7.0 + 16i across c and 2.6 + 7.3i along c. Depending on the polarisation, it reflects 45% across c and 31% along c, a contrast of 13 points by the unrounded values.", "Between 0.5 and 5 eV, a small sphere of it in water absorbs with its most prominent peak at 4.20 eV, where its cross-section for each volume is 33 μm² per μm³ and ε is 2.3 + 6.8i for the polarisation that absorbs most. The sphere's plasmon needs ε₁ near −3.5 and a small ε₂.", "From 0.3 eV, the lowest energy that is looked at, to 1.04 eV, ε₁ is negative for one polarisation and positive for another, and that is the widest of several such stretches. But to count as hyperbolic it has to be larger in size than ε₂ in both, and no such range is 0.05 eV wide. Within that stretch it comes nearest at 0.55 eV, where ε is −27 + 27i across c and 15 + 14i along c.", "The remaining notes are on the crystal's structure and ground state.", "Only some starts reach its moments, and DFT often gives such a metal moments that the real one lacks, so this one's may not be real."]}, "run_times": {"this_property": ["r²SCAN single point with independent-particle optics (10 atoms, 512 k-points, 128-point k-mesh for the optics, 154 bands, k·p interpolation between the k-points, spin-polarised): 2.0 min on 16 vCPUs (Intel Xeon)."]}}